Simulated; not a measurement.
{"material": "NiAl(110) on Hf-ended SrHfO₃(010) (orthorhombic perovskite structure)", "family": "metal films on oxides and halides", "design": {"metal": "NiAl(110)", "substrate": "SrHfO3(010):Hf"}, "interface": "NiAl(110) on Hf-ended SrHfO₃(010) (orthorhombic perovskite structure)", "metal_structure": "caesium chloride", "model": "A clean film on a clean face, at 0 K. It is strained to a common cell with at least six of its atoms to a layer, and never to a smaller one or a multiple of that, even where the two lattices match, so it usually meets the face at many different sites. The work of adhesion is the work to part them, or twice the metal's surface energy if that is less. The contact angle follows from it by the Young–Dupré equation.", "method": "r²SCAN+rVV10 with PAW at 450 eV, in the DFT code. The learned potential PET-MAD searched for the face's reconstruction and the film's placing, and DFT relaxed the lowest that it found, with the ceramic's lower half held and the film's outer layers rigid. There is no dipole correction. Each material's crystal and surface energy, and an insulator's band edges, were calculated once beforehand, and aren't among this design's timed runs.", "check_against_measurements": {"summary": "The work of adhesion was compared with published wetting, mostly read at second hand (Harding 1970, Ogino 1973, Li 1992, Gladkikh 2015, and others). Nearly all is of liquid drops, whose works were divided by 0.78, the median ratio of the liquids' measured tensions to the calculated surface energies. On 46 pairs, changes were 0.73 J/m² off, against 0.84 for predicting none, but changes of substrate alone were no better than predicting none, and Fe, Co and Ni on silica came out about 1 J/m² too low. So the least change is supported only for a change of metal. A single contact angle, fitted to all pairs, does better, at 0.60. Pairs that reacted in the laboratory were left out, though some are allowed here, such as Ti on MgO. The angle was not scored, and the height and the barrier are unchecked. Three pairs that were found later, on Y₂O₃ and BaTiO₃, were missed by 0.4 to 0.6 J/m², and leave those figures nearly as they are. Only 16 of the listed crystals were compared, so the rest are unchecked, as are films of Sb, Bi and compounds.", "properties": {"work of adhesion": {"bar": "missed, with an error in a change of 0.73 J/m² where at most 0.45 was allowed, and 73% of signs right where 80% were needed", "least_change_taken_as_resolved": "0.8 J/m²"}}, "failed": {"a work of adhesion's change between two substrates": "an error in a change of 0.68 J/m², against a bar of 0.45 and 0.60 for predicting no change"}}, "warnings": ["This face's ending names its highest atoms, or an ionic crystal's highest cation, which needn't make up its whole outer plane.", "The film is perfectly ordered, and none of its elements is let gather at a face. Its contact angle is only formal."], "work_of_adhesion_J_per_m2": 1.31, "work_to_part_J_per_m2": 1.31, "work_to_part_before_sides_relax_J_per_m2": 2.05, "work_to_part_by_PET_MAD_J_per_m2": 0.77, "given_back_as_sides_relax_J_per_m2": {"film": 0.22, "ceramic": 0.52}, "contact_angle_degrees": 110, "metal_surface_energy_J_per_m2": 2.0, "ceramic_surface_energy_mean_of_both_faces_J_per_m2": 1.52, "first_layer_above_highest_ceramic_atom_angstrom": 2.21, "first_layer_to_nearest_ceramic_atom": {"Al–Sr": {"least_angstrom": 4.48, "mean_angstrom": 4.77, "film_atoms": 6, "film_atoms_near_the_least": 3, "near_means_within_angstrom": 0.35}, "Al–O": {"least_angstrom": 1.86, "mean_angstrom": 2.47, "film_atoms": 6, "film_atoms_near_the_least": 3, "near_means_within_angstrom": 0.35}, "Al–Hf": {"least_angstrom": 2.99, "mean_angstrom": 3.15, "film_atoms": 6, "film_atoms_near_the_least": 6, "near_means_within_angstrom": 0.35}, "Ni–Sr": {"least_angstrom": 4.92, "mean_angstrom": 5.16, "film_atoms": 6, "film_atoms_near_the_least": 4, "near_means_within_angstrom": 0.35}, "Ni–O": {"least_angstrom": 3.09, "mean_angstrom": 3.27, "film_atoms": 6, "film_atoms_near_the_least": 4, "near_means_within_angstrom": 0.35}, "Ni–Hf": {"least_angstrom": 2.86, "mean_angstrom": 3.36, "film_atoms": 6, "film_atoms_near_the_least": 3, "near_means_within_angstrom": 0.35}}, "in_the_top_angstrom_of_a_cell_of_the_bare_face": "4 O and 2 Hf", "area_angstrom2": 66.5, "film_principal_strains": [0.0069, -0.0462], "angle_as_laid_between_film_shortest_in_plane_bond_and_face_shortest_repeat_degrees": 36.7, "k_mesh": [5, 2, 1], "electron_barrier_with_HSE06_edges_eV": 2.42, "ceramic_HSE06_gap_on_its_mesh_eV": 5.88, "barrier_range_over_the_middle_atoms_eV": 0.55, "barrier_definition": "The bulk's HSE06 conduction edge, lined up on the electrostatic potential at the slab's middle atoms, less the slab's r²SCAN+rVV10 Fermi level. The range is the span of those atoms' line-ups. That span is between single sites of a thin, relaxed slab, and isn't the mean's error. In 173 test designs the innermost atoms alone moved the mean by at most about 0.25 eV.", "bulk_HSE06_and_r2SCAN_edges_seconds_on_16_CPUs": 79, "crystals": ["SrHfO₃ is indexed in Pnma, with a = 5.781 Å, b = 8.139 Å, c = 5.754 Å, as DFT relaxed it. It started from the Materials Project's entry mp-3378, which PET-MAD relaxed first.", "NiAl is indexed in Pm-3m, with a = 2.857 Å, as DFT relaxed it. It started from the Crystallography Open Database's entry 9008802, which PET-MAD relaxed first."], "structure_relaxed_by_PET_MAD": {"cell_angstrom": [[5.754, 0.0, 0.0], [0.0, 11.562, 0.0], [0.0, 0.0, 25.951]], "elements": ["Sr", "Sr", "Sr", "Sr", "O", "O", "O", "O", "O", "O", "O", "O", "Hf", "Hf", "Hf", "Hf", "O", "O", "O", "O", "Sr", "Sr", "Sr", "Sr", "O", "O", "O", "O", "O", "O", "O", "O", "Hf", "Hf", "Hf", "Hf", "O", "O", "O", "O", "Al", "Al", "Al", "Al", "Al", "Al", "Ni", "Ni", "Ni", "Ni", "Ni", "Ni", "Al", "Al", "Al", "Al", "Al", "Al", "Ni", "Ni", "Ni", "Ni", "Ni", "Ni", "Al", "Al", "Al", "Al", "Al", "Al", "Ni", "Ni", "Ni", "Ni", "Ni", "Ni", "Al", "Al", "Al", "Al", "Al", "Al", "Ni", "Ni", "Ni", "Ni", "Ni", "Ni"], "positions_angstrom": [[5.654, 5.559, 5.641], [5.654, 11.34, 5.641], [2.976, 2.668, 5.642], [2.976, 8.449, 5.642], [5.371, 3.041, 5.5], [5.371, 8.822, 5.5], [3.26, 0.15, 5.5], [3.26, 5.931, 5.5], [1.665, 4.096, 7.228], [1.665, 9.878, 7.228], [1.212, 1.206, 7.228], [1.212, 6.987, 7.228], [2.87, 11.537, 7.483], [2.87, 5.756, 7.483], [0.007, 2.865, 7.483], [0.007, 8.646, 7.483], [4.503, 4.524, 7.822], [4.503, 10.305, 7.822], [4.128, 1.633, 7.822], [4.128, 7.414, 7.822], [2.84, 2.821, 9.6], [2.918, 8.747, 9.648], [5.715, 0.022, 9.672], [5.752, 5.935, 9.574], [2.484, 6.111, 9.507], [2.478, 11.548, 9.685], [0.373, 2.555, 9.52], [0.402, 8.649, 9.685], [4.318, 1.48, 11.254], [4.273, 7.238, 11.239], [4.298, 4.357, 10.945], [4.319, 10.133, 11.411], [-0.033, 3.019, 11.428], [-0.078, 8.603, 11.688], [2.944, 0.089, 11.692], [2.876, 5.708, 11.416], [1.509, 1.691, 12.046], [1.335, 6.993, 12.08], [1.414, 4.362, 11.141], [1.439, 10.115, 12.038], [1.301, 6.373, 13.849], [1.558, 2.27, 13.824], [1.434, 10.111, 13.899], [4.32, 6.245, 14.338], [4.292, 2.399, 14.333], [4.308, 10.11, 14.288], [2.887, 8.176, 14.556], [2.799, 4.395, 14.372], [2.905, 0.409, 14.543], [-0.049, 8.247, 14.544], [0.06, 4.245, 14.37], [-0.019, 0.476, 14.563], [1.433, 8.174, 16.413], [1.431, 4.321, 16.363], [1.429, 0.469, 16.419], [4.297, 8.172, 16.458], [4.306, 4.321, 16.358], [4.317, 0.471, 16.458], [2.858, 6.243, 16.42], [2.854, 2.397, 16.38], [2.86, 10.106, 16.428], [0.008, 6.245, 16.376], [0.002, 2.401, 16.421], [0.002, 10.1, 16.43], [1.431, 6.247, 18.43], [1.431, 2.393, 18.43], [1.431, 10.101, 18.43], [4.308, 6.247, 18.43], [4.308, 2.393, 18.43], [4.308, 10.101, 18.43], [2.87, 8.174, 18.43], [2.87, 4.32, 18.43], [2.87, 0.466, 18.43], [-0.007, 8.174, 18.43], [-0.007, 4.32, 18.43], [-0.007, 0.466, 18.43], [1.431, 8.174, 20.451], [1.431, 4.32, 20.451], [1.431, 0.466, 20.451], [4.308, 8.174, 20.451], [4.308, 4.32, 20.451], [4.308, 0.466, 20.451], [2.87, 6.247, 20.451], [2.87, 2.393, 20.451], [2.87, 10.101, 20.451], [-0.007, 6.247, 20.451], [-0.007, 2.393, 20.451], [-0.007, 10.101, 20.451]]}, "structure_relaxed_by_DFT": {"cell_angstrom": [[5.754, 0.0, 0.0], [0.0, 11.562, 0.0], [0.0, 0.0, 25.951]], "elements": ["Sr", "Sr", "Sr", "Sr", "O", "O", "O", "O", "O", "O", "O", "O", "Hf", "Hf", "Hf", "Hf", "O", "O", "O", "O", "Sr", "Sr", "Sr", "Sr", "O", "O", "O", "O", "O", "O", "O", "O", "Hf", "Hf", "Hf", "Hf", "O", "O", "O", "O", "Al", "Al", "Al", "Al", "Al", "Al", "Ni", "Ni", "Ni", "Ni", "Ni", "Ni", "Al", "Al", "Al", "Al", "Al", "Al", "Ni", "Ni", "Ni", "Ni", "Ni", "Ni", "Al", "Al", "Al", "Al", "Al", "Al", "Ni", "Ni", "Ni", "Ni", "Ni", "Ni", "Al", "Al", "Al", "Al", "Al", "Al", "Ni", "Ni", "Ni", "Ni", "Ni", "Ni"], "positions_angstrom": [[5.654, 5.559, 5.641], [5.654, 11.34, 5.641], [2.976, 2.668, 5.642], [2.976, 8.449, 5.642], [5.371, 3.041, 5.5], [5.371, 8.822, 5.5], [3.26, 0.15, 5.5], [3.26, 5.931, 5.5], [1.665, 4.096, 7.228], [1.665, 9.878, 7.228], [1.212, 1.206, 7.228], [1.212, 6.987, 7.228], [2.87, 11.537, 7.483], [2.87, 5.756, 7.483], [0.007, 2.865, 7.483], [0.007, 8.646, 7.483], [4.503, 4.524, 7.822], [4.503, 10.305, 7.822], [4.128, 1.633, 7.822], [4.128, 7.414, 7.822], [2.846, 2.837, 9.583], [2.924, 8.755, 9.634], [5.706, 0.031, 9.653], [5.748, 5.942, 9.563], [2.487, 6.123, 9.501], [2.471, 11.542, 9.679], [0.376, 2.553, 9.516], [0.408, 8.663, 9.678], [4.315, 1.488, 11.241], [4.273, 7.252, 11.23], [4.301, 4.366, 10.935], [4.322, 10.145, 11.43], [-0.026, 3.026, 11.415], [-0.065, 8.611, 11.674], [2.932, 0.1, 11.679], [2.876, 5.716, 11.403], [1.508, 1.694, 12.044], [1.334, 7.0, 12.067], [1.416, 4.37, 11.108], [1.44, 10.121, 12.048], [1.294, 6.398, 13.843], [1.554, 2.261, 13.832], [1.434, 10.115, 13.91], [4.324, 6.247, 14.301], [4.285, 2.408, 14.295], [4.306, 10.115, 14.233], [2.896, 8.181, 14.542], [2.784, 4.407, 14.362], [2.924, 0.414, 14.523], [-0.072, 8.253, 14.524], [0.07, 4.248, 14.36], [-0.033, 0.478, 14.548], [1.424, 8.182, 16.359], [1.428, 4.327, 16.323], [1.435, 0.472, 16.363], [4.3, 8.175, 16.426], [4.305, 4.327, 16.311], [4.311, 0.479, 16.425], [2.854, 6.249, 16.375], [2.851, 2.408, 16.347], [2.864, 10.104, 16.395], [0.007, 6.247, 16.344], [0.003, 2.406, 16.376], [-0.006, 10.113, 16.399], [1.429, 6.252, 18.385], [1.429, 2.398, 18.385], [1.429, 10.106, 18.385], [4.306, 6.252, 18.385], [4.306, 2.398, 18.385], [4.306, 10.106, 18.385], [2.868, 8.18, 18.385], [2.868, 4.325, 18.385], [2.868, 0.471, 18.385], [-0.009, 8.18, 18.385], [-0.009, 4.325, 18.385], [-0.009, 0.471, 18.385], [1.429, 8.18, 20.406], [1.429, 4.325, 20.406], [1.429, 0.471, 20.406], [4.306, 8.18, 20.406], [4.306, 4.325, 20.406], [4.306, 0.471, 20.406], [2.868, 6.252, 20.406], [2.868, 2.398, 20.406], [2.868, 10.106, 20.406], [-0.009, 6.252, 20.406], [-0.009, 2.398, 20.406], [-0.009, 10.106, 20.406]]}, "notes_on_the_results": {"warnings": ["The ceramic's top, from which the height is taken, is at its highest O, and 0.27 Å above the bare face's. Of the atoms in its outer 1 Å, 4 of 8 O have risen by 0.11 to 0.27 Å, 2 of 4 Hf have risen by 0.17 to 0.18 Å and 2 of 8 O have sunk by 0.38 to 0.64 Å. The rest have kept their heights within 0.1 Å."]}, "run_times": ["search of a film's placings with PET-MAD (88 atoms): 60 s on 16 vCPUs (Intel Xeon).", "r²SCAN+rVV10 relaxation of a slab, 5 runs (40 to 88 atoms): 52 to 402 s each on 16 vCPUs (AMD EPYC).", "r²SCAN+rVV10 levels of a slab (88 atoms): 142 s on 16 vCPUs (AMD EPYC)."]}